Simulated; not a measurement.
{"formula": "La3Pt4Si2", "space_group": "C2/m", "property": "plasma frequency and Fermi velocity", "method": {"name": "r²SCAN", "program": "The DFT code and BoltzTraP2 26.3.1", "known_error": "In our tests on 28 metals, its plasma frequencies missed the measured ones by 13% in the median and were mostly too high, most of all in the magnets Fe and FeSn, at 1.7 and 2.6 times the measured."}, "notes": ["BoltzTraP2 interpolated the bands from 2393 irreducible k-points. The sums over the Fermi surface are at 300 K, without spin–orbit coupling. The plasma frequency is Drude's, unscreened. All electrons are taken to have one mean free path λ, which isn't calculated. Correlations that make electrons heavier are left out."], "structure": {"cell": {"a": 11.327, "b": 4.247, "c": 8.634, "beta": 103.24}, "sites": [["La", "2a", 0, 0, 0], ["La", "4i", 0.3331, 0, 0.3292], ["Pt", "4i", 0.059, 0, 0.378], ["Pt", "4i", 0.2882, 0, 0.9248], ["Si", "4i", 0.3923, 0, 0.7144]], "relaxed_in": "r²SCAN", "starting_structure": "a calculated one from the Alexandria database"}, "values": {"plasma_frequency_eV": 2.96, "rms_fermi_velocity_1e5_m_per_s": 3.89, "resistivity_times_mean_free_path_1e-16_ohm_m2": 24.7, "lowest_plasma_frequency_eV": 2.16, "highest_plasma_frequency_eV": 3.76, "resistivity_times_mean_free_path_along_best_axis_1e-16_ohm_m2": 17.0, "resistivity_times_mean_free_path_along_worst_axis_1e-16_ohm_m2": 36.2}, "ground_state": {"method": "r²SCAN", "program": "dft", "energy_above_hull_meV_per_atom": 23, "magnetic_order": "none"}, "notes_on_the_results": {"notes": ["The plasma frequency is 3.76 eV along b, 2.74 at 11° from c and 2.16 at 11° from the normal to the bc plane, with a root mean square of 2.96. On their own k-mesh, these sums have 0.50 states per eV and atom at the Fermi level.", "The resistivity times λ is 17.0 × 10⁻¹⁶ Ω m² along b, 28.6 at 3° from c and 36.2 at 3° from the normal to the bc plane, with a harmonic mean of 24.7."]}, "run_times": {"this_property": ["r²SCAN single point with band energies, 8 runs (9 atoms, 240 k-points): from 12 s (bands at 121 k-points) to 38 s (bands at 1,196 k-points) on 16 vCPUs (AMD EPYC), summing to 3.7 min.", "BoltzTraP2, band interpolation and Boltzmann transport, 4 runs (9 atoms, 7 bands): from 3 s (121 irreducible k-points) to 39 s (2,393 irreducible k-points) on 4 vCPUs (AMD EPYC), summing to 51 s.", "Together these used 63 vCPU-minutes."]}}